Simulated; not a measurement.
{"formula": "Ba2HgS5", "space_group": "Pnma", "property": "relaxed structure and ground state", "method": {"name": "vdW-DF2", "program": "VASP 6.6.1", "in_general": "The crystal is relaxed with density functional theory in VASP, a plane-wave PAW code, using vdW-DF2, a nonlocal van der Waals functional, with spin. DFT starts from a learned potential's guess (PET-MAD or PET-OMat) where that lies near the starting structure, and from the starting structure too where the guess goes far. A few collinear magnetic orders are tried wherever a moment survives, and the relaxation keeps the starting symmetry unless such an order lowers it. All this is at 0 K, for perfectly ordered crystals, without zero-point energy, spin–orbit coupling or a Hubbard U. VASP gives the energies, forces and stresses, and our own optimiser moves the atoms and the cell, with the stress corrected for the finite cutoff."}, "structure": {"cell": {"a": 12.531, "b": 8.951, "c": 8.635}, "sites": [["Ba", "8d", 0.1901, 0.0066, 0.1438], ["Hg", "4c", 0.492, 0.25, 0.981], ["S", "4c", 0.1786, 0.25, 0.4442], ["S", "4c", 0.3037, 0.25, 0.9074], ["S", "4c", 0.4732, 0.25, 0.4315], ["S", "8d", 0.0673, 0.5505, 0.8057]], "relaxed_in": "vdW-DF2", "starting_structure": "a measured one from the Crystallography Open Database", "before_relaxation": {"space_group": "Pnma", "cell": {"a": 12.19, "b": 8.677, "c": 8.371}, "sites": [["Ba", "8d", 0.1895, 0.0067, 0.1435], ["Hg", "4c", 0.491, 0.25, 0.9878], ["S", "4c", 0.177, 0.25, 0.4436], ["S", "4c", 0.3062, 0.25, 0.9091], ["S", "4c", 0.4736, 0.25, 0.4327], ["S", "8d", 0.0674, 0.5513, 0.8046]]}}, "values": {"volume_Å3_per_atom": 30.27, "density_g_per_cm3": 4.36, "formation_energy_eV_per_atom": -1.269, "band_gap_eV": 1.43, "least_direct_gap_eV": 1.43, "magnetic_order": "none"}, "measured": ["Measured at an unlisted temperature: a = 12.190 Å, b = 8.677 Å and c = 8.371 Å (Islam et al., Inorganic Chemistry, 2014; COD 4338118). The relaxed volume is 9.4% larger. In the measured cell, the relaxed fractional coordinates put every atom within 0.06 Å of its measured place."], "notes_on_the_results": {"notes": ["Relaxed Ba₂HgS₅: space group Pnma, 32 atoms in the primitive cell, 30.27 Å³ per atom, 4.36 g/cm³", "Neighbours: Ba has 9 S at 3.23 to 3.58 Å. Hg has 2 S at 2.42 and 2.44 Å (180° apart) [2 more S at 3.41 Å]. S1 has 1 Hg at 2.42 Å and 4 Ba (2 at 3.31 and 2 at 3.39 Å). S2 has 1 Hg at 2.44 Å and 4 Ba (2 at 3.23 and 2 at 3.31 Å). S3 has 2 S at 2.15 Å (112° apart) and 4 Ba (2 at 3.54 and 2 at 3.58 Å). S4 has 1 S at 2.15 Å and 3 Ba (1 at 3.28, 1 at 3.34 and 1 at 3.37 Å).", "Formation energy: −1.269 eV per atom, from bcc Ba (space group Im-3m), fcc Hg (space group Fm-3m, not its usual form) and orthorhombic S₈ (space group Fddd).", "Magnetism: no moments survive from a start with parallel spins.", "Band gap (vdW-DF2): 1.43 eV, direct, at a point near k = (0, 0, 0.39). Here k is in the reciprocal axes of the conventional cell."]}, "run_times": {"this_calculation": ["The learned potential PET-MAD, first guess at the structure, which DFT may not use (32 atoms): 11 s on 4 vCPUs (AMD EPYC).", "VASP, vdW-DF2 single point, 2 runs (32 atoms): 2.8 min (8 k-points, spin-polarised, light settings) and 4.3 min (24 k-points) on 32 vCPUs (AMD EPYC).", "The learned potential PET-OMat, finite-difference Hessian to precondition DFT's relaxation (32 atoms): 15 s on 4 vCPUs (AMD EPYC).", "VASP, vdW-DF2 relaxation (32 atoms, 8 k-points, 5 steps): 12 min on 32 vCPUs (AMD EPYC).", "VASP, vdW-DF2 single point with band energies (32 atoms, 18 k-points, bands at 65 k-points): 13 min on 32 vCPUs (AMD EPYC).", "Together these used 17 vCPU-hours."]}}